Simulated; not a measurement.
{"formula": "C14H13NO", "space_group": "Pc", "property": "effective masses", "method": {"name": "r²SCAN+rVV10 without spin–orbit coupling or phonons, as the bare bands' conductivity masses, averaged over each edge's carriers at 300 K", "program": "The DFT code and BoltzTraP2 26.3.1"}, "notes": ["A carrier's mass is the harmonic mean over directions.", "The distance to the next band is the least at one k-point, among the states within 0.1 eV of the edge.", "Values are capped at 50 mₑ. A heavier mass is only rough, and the interpolation's noise can make it far too light.", "Coordinates of k are in the reciprocal axes of the conventional cell.", "The remaining notes are on the crystal's structure and ground state.", "In a crystal of molecules, the gap in r²SCAN+rVV10 was typically 35 to 45% narrower than by G₀W₀ in our tests."], "caution": "Some of these results are doubtful; see the notes after them.", "structure": {"cell": {"a": 12.809, "b": 5.155, "c": 7.888, "beta": 97.27}, "sites": [["C", "2a", 0, 0.029, 0], ["C", "2a", 0.0024, 0.4175, 0.8308], ["C", "2a", 0.1043, 0.0669, 0.0637], ["C", "2a", 0.1073, 0.4533, 0.8956], ["C", "2a", 0.1611, 0.2802, 0.013], ["C", "2a", 0.2709, 0.3279, 0.0767], ["C", "2a", 0.3297, 0.1881, 0.1981], ["C", "2a", 0.4402, 0.2261, 0.2611], ["C", "2a", 0.4901, 0.046, 0.3778], ["C", "2a", 0.5015, 0.4302, 0.2094], ["C", "2a", 0.596, 0.0648, 0.4392], ["C", "2a", 0.6072, 0.4502, 0.2704], ["C", "2a", 0.6559, 0.2674, 0.3852], ["C", "2a", 0.9482, 0.2032, 0.8825], ["H", "2a", 0.1416, 0.0747, 0.6535], ["H", "2a", 0.1489, 0.3798, 0.3543], ["H", "2a", 0.3062, 0.4921, 0.0181], ["H", "2a", 0.2937, 0.0246, 0.256], ["H", "2a", 0.4446, 0.1135, 0.9196], ["H", "2a", 0.4669, 0.4231, 0.621], ["H", "2a", 0.6322, 0.0793, 0.0285], ["H", "2a", 0.6527, 0.3881, 0.7313], ["H", "2a", 0.7847, 0.2421, 0.5664], ["H", "2a", 0.7961, 0.4538, 0.4104], ["H", "2a", 0.8195, -0.0022, 0.8582], ["H", "2a", 0.9591, 0.1397, 0.5394], ["H", "2a", 0.9633, 0.4457, 0.239], ["O", "2a", 0.8454, 0.1677, 0.8165], ["N", "2a", 0.7652, 0.2802, 0.4395]], "relaxed_in": "r²SCAN+rVV10", "starting_structure": "a measured one from the Crystallography Open Database"}, "values": {"electron_mass_mₑ": 2.4, "electron_masses_by_direction_mₑ": {"along b": 1.3, "at 6° from c": 2.9, "at 6° from the normal to the bc plane": 7.5}, "electron_density_of_states_mass_mₑ": 2.3, "effective_density_of_conduction_states_at_300_K_per_cm3": 8.6e+19, "conduction_bottom_at": "zone-boundary point k = (0.5, 0, 0)", "distance_to_the_next_conduction_band_eV": 0.1, "hole_mass_mₑ": 9.2, "hole_masses_by_direction_mₑ": {"along b": 6.1, "at 12° from the normal to the bc plane": 6.7, "at 12° from c": "over 50"}, "hole_density_of_states_mass_mₑ": 9.2, "effective_density_of_valence_states_at_300_K_per_cm3": 7e+20, "valence_top_at": "zone-boundary point k = (0.5, 0, 0)", "distance_to_the_next_valence_band_eV": 0.0}, "ground_state": {"method": "r²SCAN+rVV10", "program": "dft", "energy_above_hull_meV_per_atom": 157, "magnetic_order": "none"}, "notes_on_the_results": {"notes": ["Holes, whose edge lies at the zone-boundary point k = (0.5, 0, 0): 6.10 mₑ along b, 6.66 at 12° from the normal to the bc plane and 97 at 12° from c, with a harmonic mean of 9.25. Their density-of-states mass, with all bands and valleys, is 9.23 mₑ. At the edge's own wavevector, the next band lies 0.08 eV lower. Among the states within 0.1 eV of the edge, that vertical distance falls to zero."], "on_the_method": {"known_error": "We have no test on crystals of molecules or on bands as narrow as its holes', whose masses depend strongly on the functional, and whose real carriers often hop as small polarons."}}, "run_times": {"this_property": ["r²SCAN+rVV10 single point with band energies, 5 runs (58 atoms, 18 k-points): from 13 s (bands at 15 k-points) to 81 s (bands at 320 k-points) on 16 vCPUs, summing to 3.8 min.", "BoltzTraP2, band interpolation and Boltzmann transport (58 atoms, 4 bands, 165 irreducible k-points): 4 s on 4 vCPUs (AMD EPYC).", "Together these used 62 vCPU-minutes."]}}